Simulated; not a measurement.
{"formula": "YZr5", "space_group": "P-62m", "property": "orbital make-up of the electronic states", "method": {"name": "r²SCAN, with Löwdin's projections of the states", "program": "our DFT code", "known_error": "In our tests on 61 crystals, our DFT code and VASP agreed within 0.05 eV on a centre and 1 point on a share nine times in ten, but another choice of orbitals often changes a share by 10 to 60% of itself, and typically moves a centre by 0.1 eV, or by 0.3 for an early metal's d and 0.7 for a metal's p."}, "notes": ["Our DFT code projects the states on free atoms' orbitals, made orthogonal by Löwdin's method, and our own script averages over energy, so counts and shares are approximate.", "A shell's centre is the mean energy of the middle 80% of its filled states, over all its element's atoms, and its marks are the means around their 10% and 90% points. Its count includes its share of the bonds, so a formally empty shell has one too.", "Energies are from the Fermi level, and states are counted down to −17 eV. A shell may have gaps between its marks, so its centre is a mean and needn't be a level. Weight in a distant band can pull a mark far out, and the centre too.", "Densities of states are of both spins, and are converged to about 5%, except beside narrow peaks and in dips. Those at the Fermi level are averaged over about 0.1 eV, so beside a steep edge they take in its tail.", "The rest of the states lies in shells that aren't named, such as most elements' outer s, or in no orbital, as between the atoms. Most metals' empty p shells aren't projected on, so their neighbours' counts and shares take in part of that weight.", "The d shell of Y is wide enough to take in part of the neighbours' states, so its weight in the filled states and at the Fermi level can be too high."], "values": {"filled_shells": {"Y 4d": {"electrons_per_atom": 2.2, "centre_eV": -1.43, "lower_mark_eV": -2.7, "upper_mark_eV": -0.4}, "Zr 4d": {"electrons_per_atom": 3.1, "centre_eV": -1.32, "lower_mark_eV": -2.5, "upper_mark_eV": -0.4}}, "states_at_the_fermi_level_per_eV_per_atom": 0.69, "mean_states_per_eV_per_atom_in_ranges_from_the_fermi_level": {"−1.5 to 0 eV": 1.23, "−0.3 to 0 eV": 0.82, "0 to 0.3 eV": 0.85, "0 to 1.5 eV": 1.41}, "shares_at_the_fermi_level_percent": {"Zr 4d": 81, "Y 4d": 8, "the rest": 11}, "states_at_the_fermi_level_per_eV_per_atom_of_its_element": {"Y 4d": 0.35, "Zr 4d": 0.67}}, "structure": {"cell": {"a": 5.74, "c": 5.19}, "sites": [["Y", "1a", 0, 0, 0], ["Zr", "2c", "1/3", "2/3", 0], ["Zr", "3g", 0.3519, 0, 0.5]], "relaxed_in": "r²SCAN", "starting_structure": "a calculated one from the Open Quantum Materials Database"}, "ground_state": {"method": "r²SCAN", "program": "our DFT code", "energy_above_hull_meV_per_atom": 48, "magnetic_order": "none"}, "notes_on_the_results": {"notes": ["Within 1.5 eV of the Fermi level the density of states, per eV and atom and averaged over about 0.1 eV, is highest (1.95) at +1.45 eV. Within 1.5 eV of the Fermi level it is lowest (0.68) at −0.05 eV."]}, "run_times": {"this_property": ["Our DFT code, r²SCAN single point with density of states (6 atoms, 7×7×7 k-mesh, 13×13×13 k-mesh for the density of states): 40 s on 4 vCPUs (AMD EPYC)."]}}